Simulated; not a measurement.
{"formula": "Rh2IrCu", "space_group": "P4/mmm", "property": "optical response and colour of a metal", "method": {"name": "r²SCAN", "program": "dft", "known_error": "In our tests on 21 metals, its reflectance near 633 nm missed the measured one by 4 percentage points in the median, but by 19 to 28 in copper, TiN and AuAl₂, and in an earlier test by 38 in VN."}, "notes": ["The spectrum is that of independent particles, without local fields or spin–orbit coupling. The free electrons' damping isn't calculated, but taken as 0.1 eV. The transitions between bands are smeared by 0.1 eV, and their lifetimes, which would smooth peaks and dips, are left out.", "A reflectance is a flat surface's at normal incidence, and the colour is that of its mirror reflection in daylight. They and ε are means over polarisations. The film is free-standing and has that mean ε, and the sunlight is AM1.5G. The sphere is far smaller than the wavelength, and a value for a range is a mean over photon energy.", "r²SCAN puts the filled d bands of Cu too high, so any transitions from them begin too low, in a true metal by some tenths of an eV.", "The lowest plasmon is taken as the first energy at which ε₁ rises through zero with an ε₂ under 2, or under 5 if that zero is sharp. The strongest peak of energy loss can lie far higher. Over 8 eV ε₁ often grazes zero, so the plasmon can be many eV wide, and another zero could have counted. Its energy hasn't been tested against measurement."], "values": {"unscreened_plasma_energy_of_free_electrons_eV": 6.43, "least_unscreened_plasma_energy_over_polarisations_eV": 5.64, "polarisation_of_plasmon_and_onset": "across c", "lowest_plasmon_eV": 21.81, "interband_onset_eV": null, "reflectance_percent": {"450 nm": 73, "550 nm": 77, "633 nm": 78, "650 nm": 78}, "permittivity_at_633_nm": {"ε1": -29, "ε2": 33}, "interband_ε2": {"0.5 eV": 166, "0.75 eV": 128, "1 eV": 110, "1.25 eV": 67, "1.5 eV": 51, "2 eV": 31, "3 eV": 15, "5 eV": 5.4}, "plasmonic_quality_−ε1/ε2_at_633_nm": 0.87, "colour_CIELAB": {"L*": 90, "a*": -1, "b*": 4, "C*": 4}, "sunlight_absorbed_by_an_opaque_piece_percent": 21, "daylight_through_a_10_nm_film_percent": 12, "width_of_hyperbolic_range_eV": 0.0, "absorption_of_a_small_sphere_in_water_um2_per_um3": {"400 to 700 nm": 8.4, "700 to 1350 nm": 1.7}, "mean_interband_ε2_from_800_to_2500_nm": 99}, "structure": {"cell": {"a": 2.708, "c": 7.286}, "sites": [["Rh", "2g", 0, 0, 0.2544], ["Ir", "1c", 0.5, 0.5, 0], ["Cu", "1d", 0.5, 0.5, 0.5]], "relaxed_in": "r²SCAN", "starting_structure": "a calculated one from the Alexandria database"}, "ground_state": {"method": "r²SCAN", "program": "dft", "energy_above_hull_meV_per_atom": 24, "magnetic_order": "none"}, "notes_on_the_results": {"notes": ["The free electrons' plasma energy is 6.43 eV (6.8 across c and 5.6 along c). The plasmon is given for light polarised across c, where the crystal conducts best. That polarisation's ε₁ first rises through zero at 8.67 eV, but with an ε₂ of 2.5 that is too damped to count as a plasmon. With such a loss a zero counts only if its width is under a fifth of its energy, and this one's width is 4.04 eV. The lowest zero that is sharp, or has little loss, is the plasmon at 21.81 eV.", "For light polarised across c, the ε₂ of the transitions between bands is already over 1 at 0.3 eV, the lowest energy that is looked at, so no onset is given. A clear window, in which it stays under 1 just above the plasmon, is looked for only where the plasmon lies under 5 eV.", "The absorption of a small sphere of it in water has no strong, clear peak between 0.5 and 5 eV, but rises to 87 μm² per μm³ by 5 eV. The sphere's plasmon needs ε₁ near −3.5 and a small ε₂."]}, "run_times": {"this_property": ["r²SCAN single point with independent-particle optics (4 atoms, 1,024 k-points, 70 bands, k·p interpolation between the k-points): 62 s on 4 vCPUs (AMD EPYC)."]}}